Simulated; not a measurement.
{"conductor": "Ag (fcc)", "boundary": "Σ25 (430)[001] symmetric tilt boundary", "disorientation_deg": 16.3, "series": ["The resistance of grain boundaries in Ag (fcc): symmetric tilt about [001]", "The resistance of the Σ25 (430)[001] symmetric tilt boundary in cubic conductors"], "method": "Landauer transmission at zero bias between two semi-infinite perfect crystals, from plane-wave PAW DFT in our DFT code, in r²SCAN, PBEsol and LAK (the meta-GGA of Lebeda, Aschebrock and Kümmel), all on one structure. The junction's potential comes from a slab of 135 atoms, with about 15 Å or more of each crystal, k-points that span 38 Å or more, a Gaussian smearing of 0.1 eV and no search for lower electronic states. Each crystal's potential comes from a bulk run of its own. The plane waves fade out smoothly around 420 eV in r²SCAN, 330 eV in PBEsol and 570 eV in LAK. The conductance per area, G, is averaged over the electrons' energies at 300 K, with the atoms at rest, and is summed over 1,057 inequivalent k-points in r²SCAN, which the program refined. With G₁ and G₂ the perfect crystals' ballistic conductances, the specific resistance is 1/G − (1/G₁ + 1/G₂)/2, a formula that takes the arriving electrons' directions to be randomised. 1 fΩ m² is 10⁻¹⁵ Ω m². In r²SCAN, PBEsol and LAK we left out the program's second self-consistent run, at 300 K and on refined k-points.", "structure_found_by": "The clean boundary is flat, ordered and at 0 K. 2,571 trials on interatomic potentials, ranked by the learned potential PET-MAD, proposed its forms. r²SCAN relaxed the best in a periodic bicrystal, whose boundaries are about 13 Å apart, and this is the lowest that ended soundly, or the simplest that ties with it. It was then set between two perfect crystals at r²SCAN's lattice, which were held at the offset of that bicrystal's grains, and r²SCAN relaxed the 25 Å between them again, in a slab with about 7 Å or more of each.", "tests": "On 15 ordered grain boundaries in 11 conductors, 25 Å of each crystal in the slab changed the resistance by at most 0.5%. Relaxing a region about 10 Å thicker around each of those boundaries changed its resistance by at most 2%. As a second code, SIESTA with TBtrans repeated 200 of our smaller ordered boundaries in PBEsol, on the same structures and by the same formula. Of those, 95 had a guest, and 183 were drawn at random. It gave no result on 2 more. Our DFT code's whole resistance differed from SIESTA's by a median 1.3%, and by at most 20%.", "lab_check": "This method missed its lab check. As a share of what measured polycrystals show for each boundary crossed, which is itself uncertain by up to twofold, the median resistance of clean coincidence boundaries was about 90% in Al, 20% in Cu and 20% in Ni. Against less certain measurements it was about 50% in Au and 80% in Mo. Aluminium's coherent twin resisted 9 times as much as in its one measurement, in each of two programs. Earlier studies by this method missed too, as real boundaries in bulk metals resisted more than the calculated ones.", "results": {"r²SCAN": {"specific_resistance_fOhm_m2": 0.0893, "conductance_per_fOhm_m2": 0.8356, "perfect_crystal's_ballistic_conductance_per_fOhm_m2": 0.903, "percent_of_channels_reflected": 7.46, "program's_estimate_of_the_k_sum's_error_in_the_conductance_percent": 0.2}, "PBEsol": {"specific_resistance_fOhm_m2": 0.094, "conductance_per_fOhm_m2": 0.8295, "perfect_crystal's_ballistic_conductance_per_fOhm_m2": 0.9, "percent_of_channels_reflected": 7.8, "program's_estimate_of_the_k_sum's_error_in_the_conductance_percent": 0.3}, "LAK": {"specific_resistance_fOhm_m2": 0.0862, "conductance_per_fOhm_m2": 0.8376, "perfect_crystal's_ballistic_conductance_per_fOhm_m2": 0.903, "percent_of_channels_reflected": 7.22, "program's_estimate_of_the_k_sum's_error_in_the_conductance_percent": 0.3}}, "range_across_methods_as_percent_of_their_mean": 8.7, "resistivity_that_one_such_boundary_across_a_line_every_10_nm_would_add_uOhm_cm": {"r²SCAN": 0.893, "PBEsol": 0.94, "LAK": 0.862}, "copper_calculated_likewise": {"boundary": "Σ25 (430)[001] symmetric tilt boundary", "specific_resistance_fOhm_m2": {"r²SCAN": 0.0798, "PBEsol": 0.0795, "LAK": 0.081}, "this_boundary's_over_that": {"r²SCAN": 1.1, "PBEsol": 1.2, "LAK": 1.1}}, "the_boundary": {"about": "In r²SCAN, for the clean boundary in the periodic bicrystal. A bond joins atoms within 3.5 Å. An atom is disturbed if its neighbours lie, as a root mean square, over a tenth of the shortest bond from their places in either grain. The grains are distorted even in their middles, so the bicrystal's two boundaries interact. ", "lattice_constants_A": [4.105, 4.105, 4.105], "energy_J_m2": 0.422, "excess_volume_A3_per_A2": 0.19, "repeat's_area_A2": 42.1, "the_boundary's_plane_is": "a mirror", "disturbed_atoms_per_nm2": 16.6, "net_bonds_missing_per_nm2": 7.1, "shortest_distances_A": {"bicrystal": {"Ag–Ag": 2.64}, "bulk": {"Ag–Ag": 2.9}}}, "its_electrons": {"method": "r²SCAN", "percent_reflected_at_0.15_eV_below_the_Fermi_level_at_it_and_0.15_eV_above": [6.7, 7.5, 8.0], "least_and_most_Bader_charge_e": {"between_the_crystals": {"Ag": [-0.03, 0.02]}, "in_the_lower_crystal": {"Ag": 0.0}}}, "structure": {"repeat_in_the_plane_A": [[4.105, 0.0, 0.0], [2.0525, 10.2626, 0.0]], "lower_crystal": {"fills_the_heights_below_A": 0.299, "vectors_A": [[-4.105, 0.0, 0.0], [2.0525, -10.2626, 0.0], [0.0, 2.8735, 0.4105]], "atoms_A": [["Ag", 2.053, 8.826, 6.251]]}, "atoms_between_A": [["Ag", 2.053, 9.654, 0.491], ["Ag", 4.105, 2.258, 0.923], ["Ag", 4.105, 5.121, 1.323], ["Ag", 4.105, 8.007, 1.707], ["Ag", 2.053, 0.621, 2.144], ["Ag", 2.053, 3.478, 2.576], ["Ag", 2.053, 6.352, 2.941], ["Ag", 2.053, 9.246, 3.342], ["Ag", 4.105, 1.84, 3.819], ["Ag", 4.105, 4.698, 4.205], ["Ag", 4.105, 7.592, 4.54], ["Ag", 2.053, 0.211, 5.03], ["Ag", 2.053, 3.049, 5.49], ["Ag", 2.053, 5.93, 5.794], ["Ag", 2.053, 8.843, 6.17], ["Ag", 4.105, 1.42, 6.743], ["Ag", 4.105, 4.268, 7.088], ["Ag", 4.105, 7.182, 7.35], ["Ag", 4.105, 10.079, 7.928], ["Ag", 2.053, 2.62, 8.427], ["Ag", 2.053, 5.503, 8.629], ["Ag", 2.053, 8.451, 8.937], ["Ag", 4.105, 0.996, 9.726], ["Ag", 4.105, 3.844, 9.992], ["Ag", 4.105, 6.763, 10.126], ["Ag", 4.105, 9.718, 10.906], ["Ag", 2.053, 2.211, 11.429], ["Ag", 2.053, 5.116, 11.486], ["Ag", 2.053, 8.034, 11.602], ["Ag", 4.105, 0.513, 12.913], ["Ag", 4.105, 3.562, 12.913], ["Ag", 4.105, 6.534, 12.913], ["Ag", 2.053, 8.034, 14.224], ["Ag", 2.053, 5.116, 14.341], ["Ag", 2.053, 2.211, 14.397], ["Ag", 4.105, 9.718, 14.92], ["Ag", 4.105, 6.763, 15.7], ["Ag", 4.105, 3.844, 15.834], ["Ag", 4.105, 0.996, 16.1], ["Ag", 2.053, 8.451, 16.889], ["Ag", 2.053, 5.503, 17.198], ["Ag", 2.053, 2.62, 17.399], ["Ag", 4.105, 10.079, 17.899], ["Ag", 4.105, 7.182, 18.476], ["Ag", 4.105, 4.268, 18.739], ["Ag", 4.105, 1.42, 19.084], ["Ag", 2.053, 8.843, 19.657], ["Ag", 2.053, 5.93, 20.032], ["Ag", 2.053, 3.049, 20.336], ["Ag", 2.053, 0.211, 20.797], ["Ag", 4.105, 7.592, 21.286], ["Ag", 4.105, 4.698, 21.621], ["Ag", 4.105, 1.84, 22.007], ["Ag", 2.053, 9.246, 22.484], ["Ag", 2.053, 6.352, 22.885], ["Ag", 2.053, 3.478, 23.25], ["Ag", 2.053, 0.621, 23.682], ["Ag", 4.105, 8.007, 24.12], ["Ag", 4.105, 5.121, 24.503], ["Ag", 4.105, 2.258, 24.903], ["Ag", 2.053, 9.654, 25.335]], "upper_crystal": {"fills_the_heights_above_A": 25.527, "vectors_A": [[4.105, 0.0, 0.0], [-2.0525, 10.2626, 0.0], [0.0, -2.8735, 0.4105]], "atoms_A": [["Ag", 4.105, 1.437, 19.164]]}}, "run_times": ["r²SCAN relaxation between two leads, in our DFT code (95 atoms): 74 s on 32 vCPUs (AMD EPYC).", "r²SCAN transmission in our DFT code (135 atoms): 2,307 s on 32 vCPUs (Intel Xeon).", "PBEsol transmission in our DFT code (135 atoms): 1,010 s on 32 vCPUs (AMD EPYC 9755).", "LAK transmission in our DFT code (135 atoms): 1,910 s on 32 vCPUs (AMD EPYC)."]}